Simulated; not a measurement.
{"material": "GaN with Ca on 8.33% of the cation sites and Zr on 8.33% of the cation sites, as a (0001) film at +2% biaxial strain", "series": ["GaN with 4 X on cation sites and 4 Zr on cation sites, in a cell of 48 formula units, as a film at +2% strain: the element X changes", "GaN with 4 Ca on cation sites and 4 X on cation sites, in a cell of 48 formula units, as a film at +2% strain: the element X changes", "GaN with 4 Ca on cation sites and 4 Zr on cation sites, in a cell of 48 formula units, as a film: the strain changes", "GaN with n Ca on cation sites and n Zr on cation sites, in a cell of 48 formula units, as a film at +2% strain: the number n changes"], "method": "Plane-wave PAW DFT in our DFT code, with static nuclei, in a neutral periodic cell of 48 formula units, Ga40Ca4Zr4N48. Structures were searched with the learned potential PET-MAD, which also proposed the steps, and relaxed on r²SCAN+rVV10's forces at the k-point (¼, ¼, ¼). Values in r²SCAN, PBEsol and LDA are each relaxed again in that functional, on its own lattice, and HSE06's are single points on the r²SCAN+rVV10 structures. Energies, gaps and charges are taken on four k-points that include Γ, after a search for lower electronic states, which also tries spin in the main method, and in the others if the gap is narrow. A gap is between the last filled and the first empty level there, a defect's included. The smooth cutoff is centred at 570 eV, or 510 eV in HSE06. The film is a bulk cell with no surfaces, whose plane is held at this strain from the same composition's stress-free wurtzite phase (positive is tensile). Its height is free. The cations are in one fixed quasi-random arrangement. Coordinations are Hoppe's effective ones, with their weighted bond lengths. The layered structure is the wurtzite's own cell, relaxed with each column's mean buckling held at zero, so it needn't be a minimum. Two cells' levels are lined up by the mean electrostatic potential at their N atoms. There is no vibrational, surface or interface energy.", "known_errors": ["The checks against measurements give mean differences, for r²SCAN+rVV10 unless another method is named. Our marks were set beforehand. A value's is in brackets, and changes between compositions or stresses have to be within 50% of their size, with 80% going the right way.", "The lattice constant a, against AlScN and GaScN films: 0.8% off on 13 values (mark 1%); the changes are 31% off; 9 of 9 go the right way. This met our marks.", "The ratio c/a, against AlScN, AlBN, GaScN and ZnMgO films: 0.9% off on 20 values (mark 1.5%); the changes are 33% off; 12 of 12 go the right way. This met our marks.", "The HSE06 gap, against AlScN, AlBN, AlYN and ZnMgO films: 12% off on 13 values (mark 10%); the changes are 39% off; 7 of 8 go the right way. This missed our marks.", "The dopant's share past which rock salt is lower than wurtzite, against where it first appears in films: 33% off on 4 values (mark 25%). This missed our marks. It's 49% against 35 to 40% in AlScN, 37% against 58% in ZnMgO, and 19% against 30% in AlCrN.", "Other dopants weren't checked, nor the effects of vacancies or strain.", "VASP's r²SCAN+rVV10 differs by 1% on 7 energies (of 339 meV per formula unit on average).", "In undoped crystals, on 33 energies (of 350 meV per formula unit on average), the differences from the RPA are 3% for r²SCAN+rVV10, 5% for r²SCAN, 9% for PBEsol, 6% for LDA and 4% for HSE06.", "A doped cell's stress-free phases are searched twice, the second time harder. So a lower form may remain.", "Another quasi-random arrangement of the dopants changed 36 energies between phases by 5% on average, and 27 meV per formula unit at most."], "energy_over_the_wurtzite_phase_meV_per_formula_unit": {"layered hexagonal (held flat)": {"r²SCAN+rVV10": 343.2, "r²SCAN": 346.6, "PBEsol": 320.7, "LDA": 331.8, "HSE06": 352.6, "methods_agree_on_the_sign": "yes"}}, "lowest_of_these": {"r²SCAN+rVV10": "wurtzite", "r²SCAN": "wurtzite", "PBEsol": "wurtzite", "LDA": "wurtzite", "HSE06": "wurtzite"}, "changes": {"from": "GaN with Ca on 8.33% of the cation sites and Zr on 8.33% of the cation sites, as a (0001) film at 0% biaxial strain", "the layered hexagonal (held flat) phase's energy over the wurtzite phase's, in meV per formula unit": {"r²SCAN+rVV10": -91.8, "r²SCAN": -84.8, "PBEsol": -89.0, "LDA": -95.4, "HSE06": -86.6, "methods_agree_on_the_sign": "yes"}, "the wurtzite phase's gap, in eV": {"r²SCAN+rVV10": -0.18, "r²SCAN": -0.18, "PBEsol": -0.16, "LDA": -0.17, "HSE06": -0.2, "methods_agree_on_the_sign": "yes"}, "the wurtzite phase's last filled and first empty levels, in eV": {"HSE06": [0.05, -0.14]}}, "phases": {"wurtzite": {"search": "PET-MAD relaxed 17 starts, of which 17 kept this phase, and r²SCAN+rVV10 refined 1.", "r²SCAN+rVV10": {"a_A": 3.331, "c_A": 5.149, "c_over_a": 1.546, "mean_u": 0.3885, "least_and_most_buckling_of_a_column_A": [0.28, 0.66], "volume_per_cation_site_A3": 24.74, "by_element": {"Ga": {"coordination": 3.9, "bond_A": 1.971, "bader_charge_e": 1.64}, "Ca": {"coordination": 4.0, "bond_A": 2.291, "bader_charge_e": 1.47}, "Zr": {"coordination": 4.1, "bond_A": 2.091, "bader_charge_e": 2.32}, "N": {"coordination": 3.8, "bond_A": 1.987, "bader_charge_e": -1.68}}, "mean_stress_in_the_plane_GPa": 6.5}, "r²SCAN": {"a_A": 3.339, "c_A": 5.163}, "PBEsol": {"a_A": 3.335, "c_A": 5.154}, "LDA": {"a_A": 3.304, "c_A": 5.105}, "gap_eV": {"r²SCAN+rVV10": 1.89, "r²SCAN": 1.89, "PBEsol": 1.47, "LDA": 1.65, "HSE06": 2.75}}, "layered hexagonal (held flat)": {"r²SCAN+rVV10": {"a_A": 3.331, "c_A": 4.832, "c_over_a": 1.45, "mean_u": 0.5, "least_and_most_buckling_of_a_column_A": [0.0, 0.0], "volume_per_cation_site_A3": 23.22, "by_element": {"Ga": {"coordination": 3.3, "bond_A": 1.909, "bader_charge_e": 1.68}, "Ca": {"coordination": 4.4, "bond_A": 2.233, "bader_charge_e": 1.41}, "Zr": {"coordination": 4.3, "bond_A": 2.082, "bader_charge_e": 2.33}, "N": {"coordination": 3.2, "bond_A": 1.932, "bader_charge_e": -1.71}}, "mean_stress_in_the_plane_GPa": -8.1}, "r²SCAN": {"a_A": 3.339, "c_A": 4.868}, "PBEsol": {"a_A": 3.335, "c_A": 4.829}, "LDA": {"a_A": 3.304, "c_A": 4.781}, "gap_eV": {"r²SCAN+rVV10": 1.74, "r²SCAN": 1.7, "PBEsol": 1.31, "LDA": 1.53, "HSE06": 2.53}, "last_filled_and_first_empty_levels'_shifts_from_the_wurtzite_phase_eV": {"HSE06": [0.47, 0.24]}}}, "r²SCAN+rVV10_structure_of_the_wurtzite_phase": {"cell_A": [[9.994, 0.0, 0.0], [0.0, 11.54, 0.0], [0.0, 0.0, 10.298]], "fractional_positions": {"Ga": "0.0006 0.9991 0.9999; 0.1646 0.2461 0.9972; 0.0010 0.1624 0.2513; 0.1600 0.4065 0.2512; 0.9966 0.9988 0.5031; 0.1609 0.2500 0.5034; 0.9974 0.1664 0.7500; 0.1623 0.4101 0.7497; 0.0069 0.5025 0.9962; 0.1577 0.7558 0.0014; 0.0009 0.6713 0.2564; 0.1578 0.9235 0.2527; 0.9949 0.5005 0.5076; 0.1552 0.7569 0.5042; 0.9985 0.6686 0.7492; 0.1610 0.9199 0.7533; 0.3294 0.9973 0.0016; 0.5002 0.2538 0.0024; 0.3309 0.1728 0.2476; 0.5035 0.4036 0.2549; 0.5029 0.2437 0.4999; 0.3323 0.1568 0.7529; 0.3299 0.4915 0.0120; 0.4985 0.7516 0.9983; 0.5070 0.9280 0.2558; 0.5097 0.7554 0.5052; 0.4956 0.9160 0.7501; 0.8328 0.2508 0.9943; 0.6676 0.1594 0.2541; 0.6725 0.9969 0.5077; 0.8343 0.2462 0.5037; 0.6666 0.1667 0.7469; 0.8382 0.4192 0.7545; 0.6623 0.4996 0.9954; 0.8437 0.7509 0.9971; 0.8353 0.9244 0.2555; 0.6773 0.5012 0.5086; 0.8375 0.7529 0.5056; 0.6763 0.6725 0.7511; 0.8417 0.9150 0.7506", "Ca": "0.3326 0.0069 0.4891; 0.5039 0.4060 0.7434; 0.3300 0.6683 0.7580; 0.6667 0.0024 0.9808", "Zr": "0.3269 0.6722 0.2282; 0.3282 0.4942 0.4820; 0.8382 0.4127 0.2416; 0.6710 0.6729 0.2446", "N": "0.9974 0.0036 0.1905; 0.1603 0.2478 0.1873; 0.9982 0.1647 0.4418; 0.1435 0.4115 0.4386; 0.9985 0.0052 0.6921; 0.1635 0.2452 0.6945; 0.9973 0.1662 0.9410; 0.1672 0.4136 0.9441; 0.0107 0.5073 0.1890; 0.1516 0.7605 0.1930; 0.9961 0.6625 0.4442; 0.1421 0.9096 0.4353; 0.0013 0.4994 0.6970; 0.1444 0.7622 0.6893; 0.0037 0.6636 0.9413; 0.1639 0.9179 0.9474; 0.3317 0.0030 0.2002; 0.5045 0.2443 0.1936; 0.3296 0.2018 0.4299; 0.5197 0.4135 0.4480; 0.3269 0.9946 0.7084; 0.4968 0.2183 0.6815; 0.3333 0.1668 0.9468; 0.4944 0.4208 0.9654; 0.3317 0.4861 0.2161; 0.5024 0.7642 0.1925; 0.3325 0.6771 0.4395; 0.5240 0.9089 0.4399; 0.3102 0.4872 0.6715; 0.5224 0.7568 0.6896; 0.3275 0.6610 0.9929; 0.4750 0.9032 0.9375; 0.6714 0.0006 0.2025; 0.8341 0.2404 0.1896; 0.6713 0.1640 0.4444; 0.8353 0.4144 0.4424; 0.6728 0.9985 0.7029; 0.8342 0.2539 0.6926; 0.6652 0.1964 0.9314; 0.8371 0.4213 0.9519; 0.6602 0.4970 0.1924; 0.8448 0.7571 0.1913; 0.6738 0.6643 0.4433; 0.8350 0.9156 0.4463; 0.6913 0.5126 0.6935; 0.8379 0.7518 0.6933; 0.6688 0.6680 0.9512; 0.8581 0.9045 0.9358"}}, "run_times": ["one phase's search with PET-MAD, and its r²SCAN+rVV10 relaxations in our DFT code, 2 runs (96 atoms): 117 to 131 s each on 8 vCPUs (AMD EPYC).", "one phase's r²SCAN+rVV10 relaxations in our DFT code as a clamped film, with starts and steps from PET-MAD (96 atoms): 373 s on 8 vCPUs (Intel Xeon).", "one route's r²SCAN+rVV10 relaxations and elastic bands in our DFT code, with starts and steps from PET-MAD (96 atoms): 694 s on 8 vCPUs (AMD EPYC 9755).", "r²SCAN+rVV10 single points in our DFT code, with a search for lower electronic states and Bader charges (96 atoms): 682 s on 8 vCPUs (AMD EPYC 9755).", "the phases, bands and saddle relaxed again in r²SCAN, in our DFT code, with steps from PET-MAD (96 atoms): 610 s on 8 vCPUs (AMD EPYC 9755).", "r²SCAN single points in our DFT code, with a search for lower electronic states (96 atoms): 290 s on 8 vCPUs (AMD EPYC 9755).", "the phases, bands and saddle relaxed again in PBEsol, in our DFT code, with steps from PET-MAD (96 atoms): 425 s on 8 vCPUs (AMD EPYC 9755).", "PBEsol single points in our DFT code, with a search for lower electronic states (96 atoms): 89 s on 8 vCPUs (AMD EPYC 9755).", "the phases, bands and saddle relaxed again in LDA, in our DFT code, with steps from PET-MAD (96 atoms): 546 s on 8 vCPUs (AMD EPYC 9755).", "LDA single points in our DFT code, with a search for lower electronic states (96 atoms): 90 s on 8 vCPUs (AMD EPYC 9755).", "HSE06 single points in our DFT code, with a search for lower electronic states (96 atoms): 33 s on one H100."]}